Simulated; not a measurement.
{"formula": "CoMnAsO6", "space_group": "C2/c", "property": "refractive index and optical absorption", "method": {"name": "r²SCAN+U by independent particles, moved to HSE06's gap, without excitons, local fields, phonons or spin–orbit coupling", "program": "dft", "known_error": "We have no test on magnets, and in our tests on 54 other crystals with direct gaps over 1.2 eV, it missed the refractive index measured below the gap by 3% on average."}, "notes": ["The onsets share the error of HSE06's gap. In our tests on 44 magnetic insulators of 3d metals, HSE06 missed the measured gap, mostly an edge of absorption, by 0.7 eV on average, and was usually too wide.", "The remaining notes are on the crystal's structure and ground state.", "The crystal's structure is within 0.1 Å of space group P-31c.", "In our tests on oxides, the gap in r²SCAN with a U missed measured ones by 0.5 eV on average, and was about as often too wide as too narrow.", "r²SCAN+U can choose the wrong magnetic order, or give one to a crystal that really has none.", "With a U, an order of the d orbitals can distort a crystal far more than it really does."], "caution": "Some of these results are doubtful; see the notes after them.", "values": {"refractive_index_at_long_wavelengths": 2.51, "electronic_permittivity": 6.3, "refractive_index_at_589_nm": 3.15, "refractive_index_at_589_nm_by_polarisation": {"at 18° from a": 2.77, "along b": 2.79, "at 18° from c": 3.79}, "birefringence_at_long_wavelengths": 0.164, "birefringence_at_589_nm": 1.02, "abbe_number": null, "onset_of_direct_absorption_at_1_per_μm_eV": 2.16, "onset_above_band_gap_eV": 0.0, "onset_of_direct_absorption_at_10_per_μm_eV": 2.19, "direct_absorption_at_589_nm_per_μm": 0, "efficiency_of_an_ideal_solar_cell_0.5_μm_thick_by_direct_absorption_percent": 19.4}, "structure": {"cell": {"a": 4.759, "b": 8.341, "c": 8.634, "beta": 90.55}, "sites": [["Co", "4a", 0, 0, 0], ["Mn", "4e", 0, 0.3359, 0.25], ["As", "4e", 0, 0.6687, 0.25], ["O", "8f", 0.1525, 0.494, 0.8672], ["O", "8f", 0.171, 0.1767, 0.8669], ["O", "8f", 0.1829, 0.1746, 0.3659]], "relaxed_in": "r²SCAN+U (U = 2.3 eV on Co and 1.7 eV on Mn)", "starting_structure": "a calculated one from the Alexandria database"}, "ground_state": {"method": "r²SCAN+U", "program": "dft", "energy_above_hull_meV_per_atom": 52, "magnetic_order": "antiferromagnetic", "kind_of_order_is_decided_in_this_method": false}, "notes_on_the_results": {"notes": ["Every transition is moved up by 1.31 eV, which makes the least direct gap 2.16 eV, as in HSE06. That is also its band gap.", "The transition across r²SCAN+U's least direct gap is weak: its Kane energy 2|p|²/m is 0.09 eV, as a mean over polarisations. No transition at that point up to 3.0 eV higher has a mean Kane energy of 1 eV. But absorption is strong just above that gap, so the transition across the least direct gap doesn't describe the edge.", "Some polarisation reaches 1 per μm at 2.16 eV, and at 2.33 eV all of them do, a spread of 0.17 eV. The first polarisation lies nearly perpendicular to the ab plane and the last along b, 90° apart.", "Up to 9 eV, the mean ε₂, smoothed by 0.1 eV, has peaks of 3.9 at 2.4 eV, 4.1 at 3.0 eV, 6.1 at 5.1 eV and 6.2 at 6.6 eV.", "The mean index doesn't rise from 656 nm to 486, where it is 2.83 and 2.68, so it has no Abbe number.", "Sunlight (AM1.5G) offers 11.3 mA/cm² above the band gap of 2.16 eV, of which a film 500 nm thick on a mirror, with no reflection at its front, absorbs 11.3. With only the radiative loss of a perfect absorber with that gap, a film's efficiency would be 19.4%. That is as uncertain as the absorption near the edge.", "The shift exceeds the gap that it corrects, so the strength of the absorption near the edge is uncertain. Where that absorption is strong, the index is uncertain too, even at long wavelengths. In a magnet one shift for all transitions is crude, and those within an ion's own shell, which colour many such crystals, are missing.", "The remaining notes are on the crystal's structure and ground state.", "The crystal's relaxation began in space group P-31c with 18 atoms in the primitive cell, and didn't keep that symmetry."]}, "run_times": {"this_property": ["HSE06 single point with band energies (36 atoms, 24 k-points, bands at 6 k-points, spin-polarised): 2.0 min on 16 vCPUs (AMD EPYC).", "r²SCAN+U single point with independent-particle optics (36 atoms, 128 k-points, 291 bands, k·p interpolation between the k-points, spin-polarised): 3.4 min on 16 vCPUs (AMD EPYC).", "r²SCAN+U single point with independent-particle optics (36 atoms, 128 k-points, 1 k-point for the optics, 84 empty bands, spin-polarised): 1.8 min on 16 vCPUs (AMD EPYC).", "Together these used 1.9 vCPU-hours."]}}